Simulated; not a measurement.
{"material": "amorphous Hf₅₉Zr₄₁ oxide", "family": "amorphous high-κ oxides", "design": {"base": "Hf", "second": "Zr", "second_percent": 41, "third": null, "third_percent": 0, "fourth": null, "fourth_percent": 0, "nitrogen": 0}, "nominal_atomic_percent": {"Hf": 19.67, "O": 66.67, "Zr": 13.67}, "method": "One cell of this glass, which learned potentials quenched from the melt and DFT then relaxed. One cell's values scatter about the glass's. Springs kept the hot anions from pairing. So fast a quench leaves more disorder than a real glass has, and the composition may really crystallise or unmix. VASP then calculated the cells in r²SCAN+rVV10 at one k-point, without spin. A cell counts as relaxed if no force is over 0.15 eV/Å. A learned potential proposes how the ions follow a strain or a field, and directions in which it slides are pinned. That can leave one cell's modulus a fifth too high. The moduli are Voigt's averages, an upper bound. Neighbours are counted within 1.32 times the cation's usual distance to its three nearest anions, and their means are over the cations. The mean bond length averages each kind of bond's median. The formation energy is from the elements' crystals and molecules, whose runs had their own cutoff and k-meshes, with no correction. The electrons' responses are plain r²SCAN's. The spectrum is of independent electrons on a finer mesh, with the empty bands raised by HSE06's shift. Tauc's line is fitted where α is 30,000 to 200,000 per cm, and no gap is given where it ends well below the cells' lowest transitions. The index is at 633 nm, from ε∞ in a finite field, with that spectrum's dispersion.", "check_against_measurements": {"summary": "Against measurements on dense films and bulk glasses of oxides and oxynitrides, this method's mean error, and its root-mean-square error in a change, were: density 1% low and 5% (45 cases); Young's modulus 18% low and 21% (29 cases); index 1% high and 3% (34 cases); dielectric constant κ 3% low and 37% (76 cases); Tauc gap 13% low and 23% (31 cases, and 1 with no value). Over amorphous materials of all sorts, they were 1% high and 2% for 50 bond lengths, and 1% high and 13% for 53 coordination numbers. No formation energy or thermal conductivity was compared.", "properties": {"density": {"bar": "met", "least_change_taken_as_resolved": "12%"}, "Young's modulus": {"bar": "missed, with an error in a change of 21% (23% among films), against a bar of 11% and 64% for predicting no change", "least_change_taken_as_resolved": "26%"}, "refractive index": {"bar": "missed, with an error in a change of 4.1% among films, against a bar of 3.5% and 19% for predicting no change", "least_change_taken_as_resolved": "7%"}, "dielectric constant κ": {"bar": "missed, with an error in a change of 37% (45% among films), against a bar of 15% and 90% for predicting no change", "least_change_taken_as_resolved": "57%"}, "Tauc gap": {"bar": "missed, with an error in a change of 23%, against a bar of 9% and 39% for predicting no change", "least_change_taken_as_resolved": "26%"}, "mean bond length": {"bar": "missed, with an error in a change of 2.7% among films, against a bar of 2% and 22% for predicting no change", "least_change_taken_as_resolved": "4%"}, "mean coordination number": {"bar": "missed, with an error in a change of 13% (15% among films), against a bar of 10% and 69% for predicting no change", "least_change_taken_as_resolved": "17%"}}}, "known_limit": "In the comparison with measurements, five of nine films with much La or Zr had a calculated κ of 1.6 to 1.8 times the measured one, though two of LaLuO₃ had a third too little. So a rise in κ that comes from adding either may not be real.", "atoms_in_the_cell": {"Hf": 20, "O": 68, "Zr": 14}, "density_g_per_cm3": 8.133, "youngs_modulus_gpa": 169.945, "mean_coordination": 6.706, "mean_bond_length_angstrom": 2.126, "formation_energy_ev_per_atom": -3.715, "static_dielectric_constant": 22.736, "refractive_index": 2.173, "tauc_gap_ev": 5.151, "bulk_modulus_gpa": 145.634, "shear_modulus_gpa": 65.087, "electronic_dielectric_constant": 4.572, "hse06_gap_between_levels_at_gamma_ev": 4.869, "failures": [], "structure_from_the_learned_potential": {"cubic_cell_side_angstrom": 10.697, "positions_angstrom": {"Hf": [[5.607, 5.69, 5.784], [7.522, 7.642, 8.541], [4.59, 2.512, 5.534], [4.676, 6.784, 10.552], [3.082, 5.302, 7.904], [0.918, 10.584, 1.074], [8.878, 7.207, 5.095], [5.789, 1.056, 8.254], [1.542, 4.763, 0.631], [6.36, 1.987, 2.701], [2.236, 8.843, 9.284], [3.368, 10.152, 4.089], [0.432, 3.439, 7.115], [3.141, 6.527, 2.846], [6.089, 5.138, 2.678], [7.984, 3.601, 8.249], [4.571, 8.685, 7.013], [4.869, 3.409, 10.492], [9.383, 2.466, 1.41], [7.771, 10.197, 0.331]], "O": [[4.339, 4.239, 6.548], [6.354, 7.779, 10.133], [9.42, 10.454, 6.678], [9.223, 5.154, 4.92], [0.685, 1.707, 1.953], [6.077, 4.99, 0.514], [3.351, 5.656, 1.017], [4.201, 1.601, 9.494], [4.48, 5.557, 4.01], [5.183, 7.022, 2.054], [4.33, 5.01, 9.405], [3.905, 9.905, 8.528], [7.779, 8.919, 4.424], [5.072, 9.307, 5.077], [7.763, 1.198, 1.483], [7.931, 1.416, 8.577], [9.807, 6.907, 3.312], [7.146, 4.52, 6.565], [1.202, 5.564, 6.965], [9.782, 0.521, 0.185], [6.037, 9.721, 1.674], [1.167, 10.354, 8.103], [9.134, 2.773, 6.639], [8.456, 8.758, 1.513], [10.199, 4.457, 1.315], [9.596, 6.731, 10.374], [2.673, 9.186, 6.032], [6.352, 1.744, 6.347], [1.094, 7.878, 7.86], [1.699, 6.096, 4.266], [3.634, 7.326, 8.727], [9.806, 2.94, 3.508], [1.792, 3.898, 2.639], [6.117, 3.587, 4.367], [6.119, 3.044, 8.958], [0.723, 8.757, 10.629], [6.307, 9.919, 7.237], [4.819, 3.548, 2.166], [3.751, 6.728, 6.334], [3.891, 1.277, 6.926], [0.287, 9.361, 2.411], [7.678, 6.344, 1.92], [7.632, 5.618, 9.05], [1.403, 0.033, 4.341], [3.594, 8.531, 0.27], [5.181, 0.87, 4.066], [7.629, 3.642, 2.336], [3.028, 2.152, 4.201], [0.02, 8.24, 5.365], [8.542, 3.333, 10.408], [2.312, 3.377, 7.979], [6.135, 7.262, 7.093], [4.985, 1.525, 1.167], [3.047, 8.39, 3.394], [6.141, 10.618, 9.929], [0.92, 1.555, 6.232], [2.331, 0.142, 10.293], [0.795, 3.833, 5.146], [7.733, 1.365, 4.182], [2.979, 0.208, 2.103], [1.529, 5.631, 9.537], [6.891, 6.468, 4.334], [2.77, 3.146, 0.248], [8.556, 9.356, 9.271], [9.889, 4.529, 8.319], [1.144, 6.392, 1.835], [9.046, 7.162, 7.193], [0.314, 1.977, 8.745]], "Zr": [[0.597, 10.113, 6.124], [0.076, 5.033, 3.47], [3.122, 2.336, 2.097], [8.206, 5.253, 0.291], [0.926, 2.089, 4.213], [4.396, 10.442, 0.252], [10.546, 6.42, 8.552], [6.866, 8.134, 2.642], [1.749, 7.261, 5.84], [10.328, 7.779, 1.494], [8.151, 3.333, 5.005], [6.767, 10.57, 5.291], [2.397, 1.343, 8.453], [9.629, 0.443, 8.571]]}}, "structure_relaxed_by_dft": {"cubic_cell_side_angstrom": 10.661, "positions_angstrom": {"Hf": [[5.601, 5.687, 5.765], [7.529, 7.626, 8.536], [4.565, 2.504, 5.495], [4.679, 6.753, 10.503], [3.078, 5.327, 7.842], [0.935, 10.522, 1.108], [8.871, 7.16, 5.063], [5.769, 1.085, 8.224], [1.525, 4.753, 0.575], [6.303, 1.96, 2.675], [2.229, 8.824, 9.26], [3.341, 10.072, 4.118], [0.437, 3.467, 7.098], [3.115, 6.416, 2.814], [6.081, 5.103, 2.666], [7.953, 3.608, 8.222], [4.574, 8.666, 7.022], [4.813, 3.421, 10.461], [9.349, 2.449, 1.38], [7.734, 10.165, 0.33]], "O": [[4.329, 4.229, 6.506], [6.358, 7.796, 10.134], [9.395, 10.421, 6.686], [9.186, 5.1, 4.902], [0.769, 1.709, 1.972], [6.042, 5.004, 0.501], [3.357, 5.605, 0.954], [4.19, 1.628, 9.46], [4.462, 5.493, 4.001], [5.131, 6.995, 2.058], [4.336, 5.008, 9.329], [3.896, 9.889, 8.542], [7.773, 8.86, 4.428], [5.085, 9.234, 5.037], [7.702, 1.223, 1.426], [7.902, 1.428, 8.548], [9.781, 6.839, 3.284], [7.112, 4.486, 6.522], [1.212, 5.595, 6.895], [9.771, 0.546, 0.226], [5.993, 9.705, 1.683], [1.118, 10.36, 8.18], [9.125, 2.752, 6.634], [8.414, 8.749, 1.537], [10.177, 4.434, 1.301], [9.505, 6.744, 10.268], [2.725, 9.226, 6.066], [6.352, 1.765, 6.304], [1.127, 7.942, 7.727], [1.684, 5.971, 4.235], [3.656, 7.337, 8.671], [9.767, 2.874, 3.479], [1.855, 3.972, 2.566], [6.096, 3.534, 4.305], [6.111, 3.047, 8.961], [0.709, 8.73, 10.59], [6.281, 9.904, 7.222], [4.778, 3.54, 2.121], [3.772, 6.726, 6.295], [3.892, 1.3, 6.917], [0.261, 9.296, 2.422], [7.648, 6.341, 1.897], [7.552, 5.592, 9.004], [1.365, 10.63, 4.387], [3.565, 8.469, 0.288], [5.138, 0.858, 4.066], [7.601, 3.627, 2.279], [2.974, 2.132, 4.178], [0.037, 8.187, 5.318], [8.55, 3.334, 10.344], [2.307, 3.416, 7.964], [6.142, 7.241, 7.089], [4.896, 1.502, 1.185], [2.917, 8.211, 3.646], [6.118, 10.604, 9.889], [0.969, 1.527, 6.302], [2.34, 0.149, 10.298], [0.787, 3.772, 5.123], [7.699, 1.324, 4.133], [2.949, 0.107, 2.149], [1.557, 5.72, 9.48], [6.871, 6.429, 4.304], [2.721, 3.122, 0.204], [8.552, 9.36, 9.256], [9.852, 4.582, 8.255], [1.158, 6.39, 1.78], [9.02, 7.169, 7.16], [0.313, 2.057, 8.784]], "Zr": [[0.603, 10.012, 6.202], [0.07, 4.964, 3.437], [3.048, 2.304, 2.081], [8.155, 5.238, 0.271], [0.883, 1.997, 4.268], [4.387, 10.38, 0.248], [10.552, 6.465, 8.461], [6.822, 8.106, 2.647], [1.826, 7.278, 5.673], [10.264, 7.732, 1.472], [8.114, 3.274, 5.001], [6.758, 10.516, 5.27], [2.377, 1.388, 8.456], [9.615, 0.488, 8.578]]}}, "run_times": ["melt and quench on the learned potential PET-MAD-S 1.6 (with VASP's single points, to correct its pressure), 5 runs (99 to 102 atoms): 4,245 to 8,058 s each on 4 vCPUs (AMD EPYC, Intel Xeon).", "r²SCAN+rVV10 relaxation in VASP, 6 runs (99 to 102 atoms): 340 to 834 s each on 16 vCPUs (AMD EPYC, Intel Xeon).", "r²SCAN response to a field in VASP, 4 runs (102 atoms): 1,096 to 2,165 s each on 16 vCPUs (AMD EPYC, Intel Xeon).", "r²SCAN+rVV10 force constants in VASP, 4 runs (102 atoms): 559 to 1,172 s each on 16 vCPUs (AMD EPYC, Intel Xeon).", "r²SCAN+rVV10 elastic constants in VASP, 6 runs (99 to 102 atoms): 813 to 1,940 s each on 16 vCPUs (AMD EPYC, Intel Xeon).", "HSE06 levels in VASP, 4 runs (102 atoms): 239 to 443 s each on 16 vCPUs (AMD EPYC).", "r²SCAN optical spectrum in VASP, 4 runs (102 atoms): 602 to 959 s each on 16 vCPUs (AMD EPYC, Intel Xeon).", "melt and quench on the learned potential PET-MAD-S 1.6 (102 atoms): 8,757 s on 4 vCPUs (AMD EPYC)."]}